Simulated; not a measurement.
{"formula": "SiAs2", "space_group": "Pbam", "property": "point defect", "of": {"defect": "Ge on As's site", "site": ["As", "4h", 0.0983, 0.6141, 0.5]}, "method": {"name": "DD-RSH-CAM supercell at one k-point, with the atoms held where r²SCAN+rVV10 left them after a search in PBEsol, and corrected for its size", "program": "VASP 6.6.1, with our DFT code for the band gap and the permittivities, and pydefect 0.10.1 for the correction", "known_error": "Four deep acceptors' levels were 0.4 to 1.2 eV deeper than measured."}, "notes": ["Only the nearest neighbours are listed, so longer bonds may be left out.", "The remaining notes are on the crystal's structure and ground state.", "The gap in r²SCAN+rVV10 is typically 20 to 30% too narrow, by our tests."], "caution": "Some of these results are doubtful; see the notes after them.", "structure": {"cell": {"a": 10.171, "b": 15.047, "c": 3.65}, "sites": [["Si", "4g", 0.0918, 0.1462, 0], ["Si", "4h", 0.1897, 0.7641, 0.5], ["As", "4g", 0.1671, 0.2942, 0], ["As", "4g", 0.2277, 0.5449, 0], ["As", "4h", 0.0472, 0.8896, 0.5], ["As", "4h", 0.0983, 0.6141, 0.5]], "relaxed_in": "r²SCAN+rVV10", "starting_structure": "a calculated one from the Materials Project"}, "values": {"host_band_gap_eV": 1.52, "stable_charges": [0, -1], "further_charges_may_be_stable": true, "transition_levels": [{"charges": "0/-1", "above_valence_band_eV": 0.61, "below_conduction_band_eV": 0.92}]}, "ground_state": {"method": "r²SCAN+rVV10", "program": "our DFT code", "energy_above_hull_meV_per_atom": 0, "magnetic_order": "none"}, "notes_on_the_results": {"notes": ["Charges from +1 to −1 were calculated, in a supercell of 72 atoms whose images lie 10.2 Å apart. There, at one mean-value k-point, away from Γ, VASP relaxed nine defect structures with PBEsol, and then, with r²SCAN+rVV10, the best at each charge that the defect held. A relaxation stops, often at its first step in the second functional, once it is predicted to gain under 4 meV more in the first or 8 meV in the second, and that gain is counted. One that runs out of steps may have up to 50 meV left. The size correction (after Kumagai and Oba) uses a static permittivity of 9.1 to 12.5 by axis. Of three sites it is on the one that is lowest at a charge of −1, by 0.22 and 0.28 eV in PBEsol. Its other charges were started only there, and on another site its levels may differ. Of the four sites that As has, only three were calculated.", "VASP then ran DD-RSH-CAM on three of the defect's structures and on the perfect cell, with the atoms held. Those are the states that were stable in r²SCAN or might become so, and the hybrid hasn't tested any other charge. The valence-band top is the perfect cell's highest level, moved by r²SCAN's step from its k-point to the true top, and the gap of 1.5 eV is DD-RSH-CAM's by our DFT code. DD-RSH-CAM's share of exact exchange falls from 100% at short range to 10% at long range, which is the inverse of the crystal's electronic permittivity, and is half way between at 0.4 Å.", "A carrier is widely spread in the hybrid. In so small a cell its exchange with itself and the size correction then make its level too deep, so that isn't settled.", "A charge of +1 isn't counted, since its last carriers are probably the band's own, which only so small a cell holds near the defect.", "As the Fermi level rises through the gap, the defect's charge seems to go from +1 to 0, then −1. (+1/0) isn't settled, and came out 0.15 eV above the valence-band top and 1.38 eV below the conduction-band bottom. (0/−1) lies 0.61 eV above the valence-band top and 0.92 eV below the conduction-band bottom.", "Counting from the valence-band top, the study from r²SCAN+rVV10's energies, in HSE06's gap of 1.5 eV, has (0/−1) at 0.51 eV. That puts (0/−1) 0.99 eV below HSE06's conduction-band bottom.", "At a charge of −1, it has 1 Si at 2.49 Å and 2 As at 2.54 Å, where As had 1 Si at 2.44 Å and 2 As at 2.48 Å. At a charge of 0, with one unpaired electron and 44% of the atoms' spin on one Ge, it has 1 Si at 2.45 Å and 2 As at 2.50 Å, where As had 1 Si at 2.44 Å and 2 As at 2.48 Å. At a charge of +1, it has 1 Si at 2.43 Å and 2 As at 2.49 Å, where As had 1 Si at 2.44 Å and 2 As at 2.48 Å, and lies 0.3 Å off the site.", "At a charge of +1 a carrier has a wide orbital, which in so small a cell gains up to 0.15 eV too much by exchange with itself, so it may be bound that much less."]}, "run_times": {"this_property": ["Our DFT code, r²SCAN DFPT permittivity and Born charges with their ground state (24 atoms, 40 k-points, further k-points of its own for the field's response): 92 s on 16 vCPUs (AMD EPYC).", "Our DFT code, RPA@r²SCAN dielectric matrix at one q-point with its ground state (24 atoms, 3 k-points, 2,330 empty bands, 100 eV screening cutoff): 2.1 min on 16 vCPUs (AMD EPYC).", "Our DFT code, DD-RSH-CAM single point (24 atoms, 32 k-points): 3.9 min on 32 vCPUs (AMD EPYC).", "Our DFT code, DD-RSH-CAM's screened stand-in single point with band energies (24 atoms, 32 k-points, bands at 2 k-points): 5.7 min on 32 vCPUs (Intel Xeon).", "Our DFT code, r²SCAN single point (24 atoms, 20 k-points): 8 s on 16 vCPUs (AMD EPYC).", "Our DFT code, r²SCAN single point (24 atoms, 72 k-points): 31 s on 4 vCPUs (Intel Xeon 6975P-C).", "Our DFT code, r²SCAN single point with band energies, 4 runs (24 atoms): from 23 s (20 k-points, bands at 15 k-points) to 31 s (20 k-points, bands at 7 k-points) on 4 vCPUs, summing to 1.9 min.", "Our DFT code, HSE06 single point with band energies (24 atoms, 32 k-points, bands at 2 k-points): 4.0 min on 32 vCPUs (AMD EPYC).", "Our DFT code, r²SCAN DFPT Γ-point phonons, permittivity and Born charges with their ground state (24 atoms, 40 k-points, further k-points of its own for the field's response): 4.3 min on 16 vCPUs (AMD EPYC).", "pydefect, finite-size charge corrections, 10 runs: 2 to 3 s each on 4 vCPUs, summing to 21 s.", "Its runs, timed or not, include those on the perfect crystal, and the semilocal search for the defect's structures."]}}